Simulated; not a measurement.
{"formula": "Hf2NbC3", "space_group": "P-3m1", "property": "orbital make-up of the electronic states", "method": {"name": "r²SCAN, with Löwdin's projections of the states", "program": "our DFT code", "known_error": "In our tests on 61 crystals, our DFT code and VASP agreed within 0.05 eV on a centre and 1 point on a share nine times in ten, but another choice of orbitals often changes a share by 10 to 60% of itself, and typically moves a centre by 0.1 eV, or by 0.3 for an early metal's d and 0.7 for a metal's p."}, "notes": ["Our DFT code projects the states on free atoms' orbitals, made orthogonal by Löwdin's method, and our own script averages over energy, so counts and shares are approximate.", "A shell's centre is the mean energy of the middle 80% of its filled states, over all its element's atoms, and its marks are the means around their 10% and 90% points. Its count includes its share of the bonds, so a formally empty shell has one too.", "Energies are from the Fermi level, and states are counted down to −17 eV. A shell may have gaps between its marks, so its centre is a mean and needn't be a level. Weight in a distant band can pull a mark far out, and the centre too.", "Densities of states are of both spins, and are converged to about 5%, except beside narrow peaks and in dips. Those at the Fermi level are averaged over about 0.1 eV, so beside a steep edge they take in its tail.", "The rest of the states lies in shells that aren't named, such as most elements' outer s, or in no orbital, as between the atoms. Most metals' empty p shells aren't projected on, so their neighbours' counts and shares take in part of that weight.", "These states are calculated without spin–orbit coupling, which would split Hf 5d."], "values": {"filled_shells": {"Hf 5d": {"electrons_per_atom": 2.8, "centre_eV": null, "lower_mark_eV": null, "upper_mark_eV": -1.9}, "Nb 4d": {"electrons_per_atom": 3.8, "centre_eV": null, "lower_mark_eV": null, "upper_mark_eV": -1.4}, "C 2p": {"electrons_per_atom": 3.3, "centre_eV": -3.61, "lower_mark_eV": -5.6, "upper_mark_eV": -1.6}}, "states_at_the_fermi_level_per_eV_per_atom": 0.25, "mean_states_per_eV_per_atom_in_ranges_from_the_fermi_level": {"−1.5 to 0 eV": 0.18, "−0.3 to 0 eV": 0.24, "0 to 0.3 eV": 0.25, "0 to 1.5 eV": 0.27}, "shares_at_the_fermi_level_percent": {"Nb 4d": 43, "C 2p": 32, "Hf 5d": 22, "the rest": 4}, "states_at_the_fermi_level_per_eV_per_atom_of_its_element": {"Hf 5d": 0.16, "Nb 4d": 0.63, "C 2p": 0.16}}, "structure": {"cell": {"a": 3.24, "c": 7.945}, "sites": [["Hf", "2d", "1/3", "2/3", 0.3312], ["Nb", "1a", 0, 0, 0], ["C", "1b", 0, 0, 0.5], ["C", "2d", "1/3", "2/3", 0.8394]], "relaxed_in": "r²SCAN", "starting_structure": "a calculated one from the Open Quantum Materials Database"}, "ground_state": {"method": "r²SCAN", "program": "our DFT code", "energy_above_hull_meV_per_atom": 0, "magnetic_order": "none"}, "notes_on_the_results": {"notes": ["Part of Hf 5d lies far down, among the s bands, which pull its lower mark down to −11.0 eV, and can pull its centre too, which comes out at −4.34 eV, so neither is given as a value.", "Part of Nb 4d lies far down, among the s bands, which pull its lower mark down to −9.8 eV, and can pull its centre too, which comes out at −4.30 eV, so neither is given as a value.", "Within 1.5 eV of the Fermi level the density of states, per eV and atom and averaged over about 0.1 eV, is highest (0.35) at +1.20 eV. Within 1.5 eV of the Fermi level it is lowest (0.12) at −0.95 eV."]}, "run_times": {"this_property": ["Our DFT code, r²SCAN single point with density of states (6 atoms, 845 k-points, 4,761-point k-mesh for the density of states): 10 s on 16 vCPUs (AMD EPYC)."]}}